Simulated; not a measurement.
{"formula": "NbV3Se2S6", "space_group": "Pmm2", "property": "magnetocrystalline anisotropy and orbital moments", "method": {"name": "r²SCAN with spin–orbit coupling, in the projected form, by second variation, summed by tetrahedra", "program": "dft", "known_error": "On 20 ferromagnetic metals in our tests, given their measured structures and orders, it had the measured easy direction for 16 and the anisotropy constant within a factor of two for 10, but another order can reverse its sign. r²SCAN has no unique form for spins that can tilt. On 60 random magnets with small cells, in the DFT code but with smearing, older PAW data and coarser k-meshes, the spin–orbit part in its multicollinear form, which we trust less, differed from the projected form's by a median of 21%, and had the other sign for 6. In the projected form, second variation came within 10% of self-consistent runs for 56 of the 58 of those that had both."}, "notes": ["The anisotropy is for 0 K, and includes the dipolar energy. We haven't tested the orbital moments against measurements.", "The remaining notes are on the crystal's structure and ground state.", "r²SCAN+rVV10 can give a metal moments that are too large, or that the real one lacks, and can choose the wrong order."], "caution": "The crystal's structure or ground state is in some doubt; see the notes after the results.", "structure": {"cell": {"a": 3.264, "b": 12.424, "c": 5.642}, "sites": [["Nb", "1a", 0, 0, 0], ["V", "1b", 0, 0.5, 0.3429], ["V", "1c", 0.5, 0, 0.4992], ["V", "1d", 0.5, 0.5, 0.8271], ["Se", "2g", 0, 0.3723, 0.0021], ["S", "2g", 0, 0.1213, 0.3411], ["S", "2h", 0.5, 0.1247, 0.8239], ["S", "2h", 0.5, 0.3815, 0.5014]], "relaxed_in": "r²SCAN+rVV10", "starting_structure": "a calculated one, made by putting other elements into a structure from the Materials Project or the Crystallography Open Database and relaxing it with the learned potential PET-OMat"}, "values": {"anisotropy_constant_MJ_per_m3": 0.013, "anisotropy_energy_meV_per_magnetic_atom": 0.0062, "easy_axis": "c", "hard_axis": "b", "direction_is_clear_of_the_k_point_error": true, "orbital_moments_μB": {"spins along c": {"Nb": -0.003, "V1": -0.003, "V2": -0.006, "V3": 0.007, "Se": 0.004}, "spins along a": {"Nb": -0.003, "V1": 0.001, "V2": -0.005, "V3": 0.001, "Se": 0.004}}}, "ground_state": {"method": "r²SCAN+rVV10", "program": "dft", "energy_above_hull_meV_per_atom": 57, "magnetic_order": "ferrimagnetic", "kind_of_order_is_decided_in_this_method": false}, "notes_on_the_results": {"notes": ["In the calculated order, spins are parallel out to 5.70 Å, and opposed in all of the V2–V3 pairs at 6.48 Å and in all of the V1–V2 pairs at 6.48 Å. An element's sites are numbered as they come in the structure. The real crystal's pattern can be another.", "Spin–orbit coupling is added to the collinear state by second variation. In r²SCAN the spin moments within atomic spheres are Nb −0.35, V1 0.99, V2 −1.17, V3 0.93, Se −0.09, S1 0.05, S3 −0.07 μB. The magnetic atoms are taken to be those of V1, V2 and V3.", "The easiest direction is c. Spins along a cost 0.0062 meV per magnetic atom more, and along b, the hardest, 0.3690. The barrier between the first two is K = 0.013 MJ/m³, to within about 0.005 from the k-points and how they are summed.", "In meV per magnetic atom, the energy along a less that along c is made of +0.0068 from spin–orbit coupling in second variation with smearing, +0.0000 from removing the smearing and −0.0006 from the dipolar fields between the atoms (without a sample's shape). Half the change in each element's spin–orbit energy is Nb −0.0010, V +0.0014, Se +0.0082, S −0.0017. That splits what two elements cause together equally between them, and would add up to the first part if second order were exact.", "Orbital moments are means over a site's atoms, projected on orthogonalised (Löwdin) atomic orbitals, in second variation, and positive where parallel to the atom's spin.", "The dipolar part is summed over the spin density of the run without spin–orbit coupling. It leaves out each atom's field on itself, taking an atom to be all the points that lie nearest to it. With touching spheres as the atoms, it would be −0.0004 meV per magnetic atom, in place of −0.0006.", "In its projected form, r²SCAN sees the spin density only along the direction that is being tested, so a tilt of the spins away from that direction has no exchange field.", "The finest k-mesh has 1,728 points. The directions' energies are summed on it by tetrahedra, which have no smearing but converge more slowly with the k-mesh. The density, the spin and orbital moments and the elements' shares have a Gaussian smearing of 0.1 eV. The PAW data and the cutoff, of 495 eV, are the defaults of the DFT code.", "The remaining notes are on the crystal's structure and ground state.", "The magnetic order is undecided, since the lowest states are too close to rank with confidence.", "The ground state's bands, in r²SCAN+rVV10, touch or overlap only slightly, and that functional can close a real gap."]}, "run_times": {"this_property": ["r²SCAN single point (12 atoms, 216 k-points, spin-polarised): 33 s on 8 vCPUs (Intel Xeon).", "NumPy and SciPy, dipolar sum over the spin density: 6 s on 8 vCPUs (Intel Xeon).", "r²SCAN single point with force-theorem magnetic anisotropy, continued from the converged state (12 atoms, 216 k-points, 1,728-point k-mesh for the non-self-consistent bands, spin-polarised): 4.2 min on 8 vCPUs (Intel Xeon).", "Together these used 39 vCPU-minutes."]}}